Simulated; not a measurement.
{"formula": "Y2Te3", "space_group": "P2_1/m", "property": "refractive index and optical absorption", "method": {"name": "r²SCAN+rVV10 by independent particles, moved to HSE06's gap, without excitons, local fields, phonons or spin–orbit coupling", "program": "dft", "known_error": "In our tests on 54 crystals with direct gaps over 1.2 eV, it missed the refractive index measured below the gap by 3% on average, while Abbe numbers were about a quarter too high, and absorption near the edge was often only half the measured."}, "notes": ["If p, d or f levels of Te form a band edge, spin–orbit coupling mixes them, which can brighten a weak or forbidden transition, though not one that parity forbids, and can shrink the spread between polarisations.", "The onsets share the error of HSE06's gap. In our tests on 150 semiconductors to which it gave 1 to 4 eV, HSE06 missed the measured gap by 0.3 eV on average, and was up to about 1 eV too narrow in ionic ones.", "The remaining notes are on the crystal's structure and ground state.", "Without spin–orbit coupling, a narrow gap in r²SCAN+rVV10 of a compound of Sb, Te, Hg or Tl can be too wide as well as too narrow.", "With spin–orbit coupling a gap in r²SCAN+rVV10 is usually too narrow, so it needn't be nearer the real one than the gap without."], "caution": "Some of these results are doubtful; see the notes after them.", "values": {"refractive_index_at_long_wavelengths": 2.83, "electronic_permittivity": 8.0, "refractive_index_at_589_nm": 3.55, "refractive_index_at_589_nm_by_polarisation": {"at 33° from a": 3.36, "at 45° from c": 3.51, "along b": 3.76}, "birefringence_at_long_wavelengths": 0.115, "birefringence_at_589_nm": 0.398, "abbe_number": null, "onset_of_direct_absorption_at_1_per_μm_eV": 1.93, "onset_above_band_gap_eV": 0.54, "onset_of_direct_absorption_at_10_per_μm_eV": 2.25, "direct_absorption_at_589_nm_per_μm": 3.7, "efficiency_of_an_ideal_solar_cell_0.5_μm_thick_by_direct_absorption_percent": 20.5}, "structure": {"cell": {"a": 7.549, "b": 4.354, "c": 10.895, "beta": 101.52}, "sites": [["Y", "2e", 0.1409, 0.25, 0.1435], ["Y", "2e", 0.2679, 0.25, 0.5167], ["Te", "2e", 0.5211, 0.25, 0.3263], ["Te", "2e", 0.7515, 0.25, 0.0123], ["Te", "2e", 0.9533, 0.25, 0.6589]], "relaxed_in": "r²SCAN+rVV10", "starting_structure": "a calculated one from the Alexandria database"}, "ground_state": {"method": "r²SCAN+rVV10", "program": "dft", "energy_above_hull_meV_per_atom": 46, "magnetic_order": "none"}, "notes_on_the_results": {"notes": ["Every transition is moved up by 0.30 eV, which makes the least direct gap 1.38 eV, as in HSE06. That is also its band gap.", "The transition across r²SCAN+rVV10's least direct gap, at Γ, is forbidden or nearly so: its Kane energy 2|p|²/m is under 0.01 eV. The first transition at that point whose mean Kane energy is 1 eV or more lies 0.75 eV higher.", "Direct absorption that is under 1 per μm, but can still matter in a thick piece, begins at the least direct gap of 1.38 eV.", "Some polarisation reaches 1 per μm at 1.65 eV, and at 2.02 eV all of them do, a spread of 0.36 eV. The first polarisation lies at 37° from c and the last at 36° from a, 79° apart.", "Up to 8 eV, the mean ε₂, smoothed by 0.1 eV, has peaks of 9.4 at 3.3 eV and 8.4 at 5.6 eV.", "Light of 589 nm lies above the direct gap, so the index there is the real part of a complex one, which we haven't tested and which can change fast with the wavelength. The mean index rises by 0.3825 from 656 to 486 nm, for an Abbe number of 6.7, which doesn't count, since the crystal absorbs at or near those wavelengths.", "Sunlight (AM1.5G) offers 33.6 mA/cm² above the band gap of 1.38 eV, of which a film 500 nm thick on a mirror, with no reflection at its front, absorbs 20.8. With only the radiative loss of a perfect absorber with that gap, a film's efficiency would be 20.5%.", "Spin–orbit coupling, which is left out, narrows the least direct gap by 0.26 eV, and may move the onsets by as much. The absorption at 589 nm could then be much stronger.", "The remaining notes are on the crystal's structure and ground state.", "The crystal lies 46 meV per atom above another structure of this formula, one from the Materials Project in space group Fddd."]}, "run_times": {"this_property": ["HSE06 single point with band energies (10 atoms, 50 k-points, bands at 6 k-points): 41 s on 16 vCPUs (AMD EPYC).", "r²SCAN+rVV10 single point with independent-particle optics (10 atoms, 48 k-points, 24-point k-mesh for the optics, 150 bands, k·p interpolation between the k-points): 1.9 min on 4 vCPUs (Intel Xeon).", "r²SCAN+rVV10 single point with independent-particle optics (10 atoms, 48 k-points, 1 k-point for the optics, 38 empty bands): 40 s on 4 vCPUs (Intel Xeon).", "Together these used 21 vCPU-minutes."]}}